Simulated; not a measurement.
{"formula": "Y4Ti3GeO14", "space_group": "R-3m", "property": "point defect", "of": {"defect": "Ge vacancy"}, "method": {"name": "r²SCAN supercell at one k-point, searched from several starting structures in PBEsol, corrected for its size, and set against HSE06's band edges", "program": "VASP 6.6.1, with our DFT code for the band edges and the permittivity, and pydefect 0.10.1 for the correction"}, "notes": ["Charges from +4 to −4 were calculated, in a supercell of 88 atoms whose images lie 10.1 Å apart. There, at one mean-value k-point, away from Γ, VASP relaxed 69 defect structures with PBEsol, and then, with r²SCAN, the best at each charge that the defect held. A relaxation stops, often at its first step in the second functional, once it is predicted to gain under 4 meV more in the first or 8 meV in the second, and that gain is counted. One that runs out of steps may have up to 50 meV left. The size correction (after Kumagai and Oba) uses a static permittivity of 42 to 103 by axis.", "Only the nearest neighbours are listed, so longer bonds may be left out. In such a compound of Ti, HSE06's gap may be too wide as well as too narrow, and the levels' depths err with it. The edges' error also passes into the formation energies of charged states, and of those with a shallow or localised carrier.", "The remaining notes are on the crystal's structure and ground state.", "In a wide-gap oxide of Ti, V, Nb, Ta, Mo or W, the gap in r²SCAN is typically 0 to 15% below the measured edge of absorption, by our tests."], "caution": "Some of these results are doubtful; see the notes after them.", "structure": {"cell": {"a": 7.116, "c": 17.373}, "sites": [["Y", "3a", 0, 0, 0], ["Y", "9d", 0.5, 0, 0.5], ["Ti", "9e", 0.5, 0, 0], ["Ge", "3b", 0, 0, 0.5], ["O", "6c", 0, 0, 0.1255], ["O", "18h", 0.132, 0.868, 0.4435], ["O", "18h", 0.1362, 0.8638, 0.6949]], "relaxed_in": "r²SCAN", "starting_structure": "a guess, made by putting other elements into another crystal's structure, and relaxing or resizing it with learned potentials"}, "values": {"host_band_gap_eV": 4.49, "stable_charges": null, "transition_levels": [{"charges": "+4/+2", "above_valence_band_eV": null, "below_conduction_band_eV": null}, {"charges": "+2/+1", "above_valence_band_eV": null, "below_conduction_band_eV": null}, {"charges": "+1/0", "above_valence_band_eV": 1.54, "below_conduction_band_eV": 2.95}, {"charges": "0/-4", "above_valence_band_eV": 1.7, "below_conduction_band_eV": 2.79}], "formation_energy_with_fermi_level_at_valence_band_top_eV": {"+4": 0.73, "+3": 2.13, "+2": null, "+1": 4.46, "0": 6.01, "-1": 7.71, "-2": 9.79, "-3": null, "-4": null}, "formation_energy_with_fermi_level_in_mid_gap_eV": null, "growth_for_these_energies": {"favours_the_defect": "most", "chemical_potentials_from_elements_at_0_K_eV": {"Ge": -3.66}, "in_equilibrium_with": ["the phases into which the crystal would decompose, in its place", "O₂ gas at 1000 K and 1 bar", "solid Y₂Ge₂O₇ from the Materials Project", "solid Y₂Ti₂O₇ (structure by analogy)", "solid Y₂TiO₅ from the Materials Project"]}, "opposite_growth": {"chemical_potentials_from_elements_at_0_K_eV": {"Ge": 0.0}, "in_equilibrium_with": ["the phases into which the crystal would decompose, in its place", "elemental Ge"], "adds_to_formation_energy_eV": 3.66}, "unpaired_electrons": {"+4": 0, "+2": 0, "+1": 1, "0": 0, "-4": null}}, "ground_state": {"method": "r²SCAN", "program": "our DFT code", "energy_above_hull_meV_per_atom": 6, "magnetic_order": "none"}, "notes_on_the_results": {"notes": ["Aligned by the mean electrostatic potential, HSE06's valence-band top lies 0.73 eV below r²SCAN's, and its conduction-band bottom 0.54 eV above r²SCAN's, whose gap is 3.22 eV with the supercell's settings. Unless it is said below, a deep level stays put while those edges move, so its depth changes by that edge's shift.", "At a charge of −4, its 6 nearest O (at first 1.90 Å away) move about 0.25 Å outwards. At a charge of 0, one O atom nearby moves 1.7 Å, into the empty site, and then has 2 O at 1.44 Å. At a charge of +1, with one unpaired electron and 86% of the atoms' spin on three O, one O atom nearby moves 1.7 Å, into the empty site, and then has 2 O at 1.35 Å. At a charge of +4, one O atom nearby moves 1.1 Å towards the site, and then has 2 O at 1.46 Å, while one other O atom moves 1.1 Å, and 6 atoms have between them formed 4 O–O bonds of 1.44 to 1.48 Å.", "At a charge of +2 it or the atoms near it can rearrange, but the best such structure that was found misses being stable by 0.20 eV where it comes nearest: one O atom nearby moves 1.2 Å, and then has 2 O at 1.40 to 1.60 Å, while 2 other O atoms move 0.6 to 1.0 Å, and 4 atoms have between them formed 2 O–O bonds of 1.37 to 1.40 Å.", "These energies put the crystal 6 meV per atom above its competing phases of other formulas, which is within the functional's error, so it is taken as level with them, which narrows the chemical potentials' range or fixes them.", "At a charge of 0 the defect can capture an electron from the conduction-band bottom, which frees 2.79 eV. Its luminescence isn't settled, since with the atoms held the charge of −1 didn't stay on the defect, so these numbers are only for information. The atoms then move, by 8.5 amu^½ Å in mass-weighted distance, and give 2.58 eV to phonons, so the emission peaks at 0.21 eV. Of that relaxation, 0.18 eV is the correction for the cell's size, mostly for the ions' polarisation beyond it. The motion and its forces are only those within the cell. By the forces that set off that motion, the phonons' mean energy is 13 meV, and so the Huang–Rhys factor is 200. That makes the band 0.43 eV wide at half its height in the cold, and 0.87 eV at 300 K. The two states' parabolas cross 0.00 eV up, which is the classical barrier to capture without light. Any error in HSE06's gap passes into these energies. This capture is at the level (0/−1), 1.70 eV above the valence-band top and 2.79 eV below the conduction-band bottom. That isn't among the levels above, since the state at a charge of −1 misses being stable by 0.00 eV where it comes nearest. In that state, with one unpaired electron and 88% of the atoms' spin on two O, its 6 nearest O (at first 1.90 Å away) move by up to 0.4 Å outwards and 0.2 Å inwards, and two O have formed a bond of 1.32 Å.", "At a charge of −2 at least one starting structure didn't settle, or rearranged the whole cell, and is left out. At a charge of −2 or above, the vacancy's holes can bond the anions around it in many ways. So further starting structures brought those anions together, or moved one towards the empty site. The most promising new structures, if any, were also relaxed in r²SCAN, and count where it finds them clearly lower. A still lower one isn't ruled out.", "Where this defect's charge is +4, +3, +2 or +1, an atom has left its site, or a carrier lies some way off, so the defect has no clear centre. The size correction's point charge is then put at whichever of several places, among the defect's parts, makes the correction largest. One point charge describes so extended a defect only roughly, so those energies and their levels are less sure.", "The closed shell at a charge of +2 came out unstable beside a stable open one, from whose structure it wasn't started. So a lower form or spin of it may have been missed, and its energy and levels aren't settled. With the Fermi level at the valence-band top, Ti on Ge's site and a distant vacancy of Ti together cost 1.8 eV less, so there this vacancy may turn into such a pair.", "These numbers aren't settled, and are only for information. The charges that came out stable are +4, +1, 0 and −4. With the Fermi level at the valence-band top, the formation energy came out at 3.42 eV at a charge of +2. Counted from the valence-band top, the runs put the level (+4/+1) at 1.24 eV.", "O₂ is taken as no richer than at 1000 K and 1 bar, and all else is at 0 K. With the Fermi level near enough to the conduction-band bottom its energy is below zero, so it would form until it had pushed the Fermi level back.", "Separate calculations, on this crystal or similar ones, suggest that, at a charge of −3 or −4, the vacancy may have a lower structure than this search found, in which an atom of another element has left its own site for the empty one. So the values that this is estimated to change most aren't given, and others may be off by some tenths of an eV. The other values and notes are for the structures that were found, which may persist behind a barrier that wasn't calculated."], "on_the_method": {"known_error": "This sort of defect wasn't checked systematically, but donors' levels deeper than 0.1 eV were 0.4 eV from measured ones on average, and anion vacancies' 0.6 eV; formation energies were 0.5 eV off for Schottky and Frenkel pairs, nearly all in halides, and a like calculation of neutral oxygen vacancies was 0.8 eV off."}}, "run_times": {"this_property": ["Our DFT code, r²SCAN single point (22 atoms, 50 k-points): 5 s on 4 vCPUs (AMD EPYC).", "Our DFT code, HSE06 single point with band energies (22 atoms, 3×3×3 k-mesh, bands at 2 k-points): 47 s on 16 vCPUs (AMD EPYC).", "Our DFT code, r²SCAN single point with band energies (22 atoms, 4×4×4 k-mesh, bands at 4 k-points): 7 s on 4 vCPUs (AMD EPYC).", "Our DFT code, r²SCAN DFPT Γ-point phonons, permittivity and Born charges with their ground state (22 atoms, 50 k-points, further k-points of its own for the field's response): 40 s on 16 vCPUs (AMD EPYC).", "pydefect, finite-size charge corrections, 76 runs: 2 to 11 s each on 4 vCPUs, summing to 3.2 min.", "Its runs, timed or not, include those on the perfect crystal, and any on an element, but not those behind its hull of competing phases."]}}